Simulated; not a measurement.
{"formula": "Li2SiO3", "space_group": "Cmc2_1", "property": "relaxed structure and ground state", "method": {"name": "AM05", "program": "VASP 6.6.1", "in_general": "The crystal is relaxed with density functional theory in VASP, a plane-wave PAW code, using AM05, a GGA functional, with spin. DFT starts from a learned potential's guess (PET-MAD or PET-OMat) where that lies near the starting structure, and from the starting structure too where the guess goes far. A few collinear magnetic orders are tried wherever a moment survives, and the relaxation keeps the starting symmetry unless such an order lowers it. All this is at 0 K, for perfectly ordered crystals, without zero-point energy, spin–orbit coupling, a Hubbard U or long-range dispersion forces. VASP gives the energies, forces and stresses, and our own optimiser moves the atoms and the cell, with the stress corrected for the finite cutoff."}, "values": {"volume_Å3_per_atom": 9.98, "density_g_per_cm3": 2.5, "band_gap_eV": 5.27, "least_direct_gap_eV": 5.58, "magnetic_order": "none"}, "structure": {"cell": {"a": 9.426, "b": 5.415, "c": 4.69}, "sites": [["Li", "8b", 0.1742, 0.155, 0], ["Si", "4a", 0, 0.3288, 0.494], ["O", "4a", 0, 0.3852, 0.8486], ["O", "8b", 0.1451, 0.1908, 0.4127]], "relaxed_in": "AM05", "starting_structure": "a measured one from the Crystallography Open Database", "before_relaxation": {"space_group": "Cmc2_1", "cell": {"a": 9.394, "b": 5.404, "c": 4.649}, "sites": [["Li", "8b", 0.1737, 0.1551, 0], ["Si", "4a", 0, 0.3297, 0.4936], ["O", "4a", 0, 0.3857, 0.8485], ["O", "8b", 0.1446, 0.1923, 0.4132]]}}, "measured": ["Measured at 298 K: a = 9.394 Å, b = 5.404 Å and c = 4.649 Å (Arima et al., Journal of the Ceramic Society of Japan, 2023; COD 1572506). The relaxed volume is 1.4% larger. In the measured cell, the relaxed fractional coordinates put every atom within 0.01 Å of its measured place."], "notes_on_the_results": {"notes": ["Relaxed Li₂SiO₃: space group Cmc2_1, 12 atoms in the primitive cell, 9.98 Å³ per atom, 2.50 g/cm³", "Neighbours: Li has 4 O (2 at 1.94, 1 at 1.96 and 1 at 2.18 Å) [LiO₄ tetrahedron, uneven bonds, angles 99 to 120°; 1 more O at 2.78 Å]. Si has 4 O (2 at 1.60 and 2 at 1.69 Å) [SiO₄ tetrahedron, angles 103 to 117°]. O1 has 2 Si at 1.69 Å (124° apart) and 2 Li at 2.18 Å. O2 has 1 Si at 1.60 Å and 3 Li (2 at 1.94 and 1 at 1.96 Å). The shortest Li–Li distance is 2.88 Å, Si–Si 2.99 Å and Li–Si 2.99 Å.", "Elemental O couldn't be calculated in AM05, so there is no formation energy.", "Magnetism: no moments survive from a start with parallel spins.", "Band gap (AM05): 5.27 eV, indirect, from the zone-boundary point k = (0, 0, 0.5) to Γ. The least direct gap is 5.58 eV, at Γ. Here k is in the reciprocal axes of the conventional cell."]}, "run_times": {"this_calculation": ["VASP, AM05 single point, 2 runs (12 atoms): 28 s (48 k-points, spin-polarised, light settings) and 28 s (200 k-points) on 16 vCPUs (AMD EPYC).", "The learned potential PET-OMat, finite-difference Hessian to precondition DFT's relaxation (12 atoms): 12 s on 4 vCPUs (AMD EPYC).", "VASP, AM05 relaxation (12 atoms, 48 k-points, 3 steps): 59 s on 16 vCPUs (AMD EPYC).", "VASP, AM05 single point with band energies (12 atoms, 96 k-points, bands at 128 k-points): 51 s on 16 vCPUs (AMD EPYC).", "Together these used 45 vCPU-minutes."]}}